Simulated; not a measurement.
{"formula": "Y2Fe9Al8", "space_group": "R-3m", "property": "electric field gradients and quadrupole couplings", "method": {"name": "r²SCAN", "program": "dft", "known_error": "In our tests on 74 crystals, none a known magnet or with a U, 83 quadrupole couplings lay typically 10% from the measured ones, but small ones can be far off, and in four salts with nearly degenerate d orbitals Fe's Mössbauer splittings were mostly 1.6 to 3 times too large."}, "notes": ["The gradients are for atoms at rest. Vzz is the tensor's principal value of largest size. A coupling is the size of eQVzz/h, for the isotope's tabulated quadrupole moment Q (Stone, IAEA, INDC(NDS)-0833, 2021). A site's number counts its element's sites in the structure's order.", "The gradients are those of the magnetic state, whose order, uneven filling of the orbitals or slight distortion can give a site a gradient or an asymmetry that the structure's symmetry forbids. Where it makes a site's atoms differ, the largest is given. An NQR line leaves out the hyperfine field of that order, which would split it.", "The remaining notes are on the crystal's structure and ground state.", "r²SCAN puts the magnetic metals Cr, Fe and Co too low in energy beside many of their compounds, so one that has been made can seem unstable, most of all where that element is among its competing phases.", "r²SCAN can give a metal moments that are too large, or that the real one lacks, and can choose the wrong order."], "caution": "Some of these results are doubtful; see the notes after them.", "structure": {"cell": {"a": 8.723, "c": 12.625}, "sites": [["Y", "6c", 0, 0, 0.3571], ["Fe", "9d", 0.5, 0, 0.5], ["Fe", "18h", 0.1665, 0.8335, 0.1716], ["Al", "6c", 0, 0, 0.1173], ["Al", "18f", 0.312, 0, 0]], "relaxed_in": "r²SCAN", "starting_structure": "a guess, made by putting other elements into another crystal's structure, and relaxing or resizing it with learned potentials"}, "values": {"sites": {"Y": {"Vzz_1e21_V_per_m2": -0.61, "asymmetry": 0.0}, "Fe1": {"Vzz_1e21_V_per_m2": -5.12, "asymmetry": 0.39}, "Fe2": {"Vzz_1e21_V_per_m2": -6.53, "asymmetry": 0.6}, "Al1": {"Vzz_1e21_V_per_m2": 3.17, "asymmetry": 0.0, "Vzz_axis": "along c", "isotope": "27Al", "quadrupole_coupling_size_MHz": 11.2, "highest_NQR_line_MHz": 3.37}, "Al2": {"Vzz_1e21_V_per_m2": -3.38, "asymmetry": 0.78, "Vzz_axis": "along c", "isotope": "27Al", "quadrupole_coupling_size_MHz": 12.0, "highest_NQR_line_MHz": 3.28}}}, "ground_state": {"method": "r²SCAN", "program": "dft", "energy_above_hull_meV_per_atom": 11, "magnetic_order": "ferromagnetic"}, "notes_on_the_results": {"notes": ["By Löwdin's projections, Al1's p orbital along the axis of Vzz holds 0.69 electrons, and the two across it 0.86 each on average; Al2's p orbital along the axis of Vzz holds 0.98 electrons, and the two across it 0.76 each on average. These counts move charge from anions to cations, so they compare only between sites with like neighbours, and to about 0.03 electron. In our tests such counts followed large changes of a gradient, but not always those of about 10%.", "At Y, Fe1 and Fe2, a coarser mesh of k-points may change the gradient by up to a quarter, or by 0.04 × 10²¹ V/m² where it is small."]}, "run_times": {"this_property": ["r²SCAN single point with electric field gradients, 2 runs (19 atoms, spin-polarised): 35 s (400 k-points) and 64 s (864 k-points) on 16 vCPUs (AMD EPYC).", "r²SCAN single point (19 atoms, 400 k-points, spin-polarised): 41 s on 16 vCPUs (AMD EPYC).", "Together these used 37 vCPU-minutes."]}}